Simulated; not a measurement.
{"material": "amorphous Hf₀.₈Ga₀.₂O₁.₉ on GaN", "family": "amorphous insulators on GaN and silicon carbide", "design": {"channel": "GaN", "host": "Hf", "guest": "Ga", "share": 0.2, "nitrogen": 0}, "what": "one cell of amorphous Hf₀.₈Ga₀.₂O₁.₉", "formula": "Ga8Hf32O76", "method": "Quenched from the melt with the learned potential PET-MAD, which also gave the vibrations, and relaxed with its cell in r²SCAN (our DFT code). The gap with vibrations is from one snapshot, so its difference from the gap at rest is noisy. A gap is at Γ. It passes over one filled level for every 20 anions, and up to as many empty ones that are spread over fewer than ten atoms. The optical permittivity is from r²SCAN in VASP.", "check_against_measurements": {"summary": "Barriers for holes were compared with 18 photoemission values from three groups, mostly of simple oxides on GaN. A change of insulator within one group's values was 0.63 eV off, against 1.03 eV for predicting no change, but among the metal oxides alone it was hardly better than predicting no change. Barriers for electrons failed the same check (1.6 eV off, no better than no change), and oxynitrides, the interface's own dipole and the other properties are unchecked.", "properties": {"barrier for holes": {"bar": "missed, with an error in a change of 0.63 eV, where 0.5 was allowed and predicting no change gives 1.03", "least_change_taken_as_resolved": "0.65 eV"}}, "failed": {"barrier for electrons": "an error in a change of 1.63 eV, against a bar of 0.50 and 1.60 for predicting no change"}}, "known_limit": "Against 12 measured cases on GaN and SiC, ten of this method's conduction edges were within about 0.8 eV, as often high as low. MgO's was about 3 eV too low, and that of an oxide of Al and Ti 1.5 eV too high. So a change in the barrier for electrons between insulators was no better than predicting none.", "caveats": ["By our own rule, a cell is partly crystallised if its cations' strongest Bragg peak is over half a perfect crystal's. Glassy ones have 0.15 to 0.4 of it, and some lie between.", "The hybrid's gaps of these glasses can miss those of real films by about 2 eV either way. Silica's is 9.9 eV against a measured 8.9 (Afanas'ev and Stesmans, 2000), and MgO's barriers on GaN are 2.3 eV for holes and 0.1 for electrons, against a measured 1.2 and 2.8 (Supardan and colleagues, 2019)."], "quench_ps": 14.1, "partly_crystallised": false, "density_g_cm3": 8.537, "optical_permittivity_zz": 4.033, "gap_ev": {"r2scan": 4.445, "hse06": 5.535, "dielectric_dependent_pbe0": 6.266, "dielectric_dependent_pbe0_with_vibrations": 6.053}, "cations": {"Ga": {"anions_around": 5.0, "median_bond_angstrom": 1.918}, "Hf": {"anions_around": 6.406, "median_bond_angstrom": 2.117}}, "largest_force_left_ev_angstrom": 0.048, "structure_from_learned_potential": {"lattice_angstrom": [[11.351, 0.0, 0.0], [0.0, 11.351, 0.0], [0.0, 0.0, 11.351]], "sites_fractional": [["O", 0.4075, 0.7204, 0.3568], ["O", 0.2304, 0.4965, 0.5608], ["O", 0.3553, 0.4992, 0.7656], ["O", 0.252, 0.7463, 0.683], ["Hf", 0.3547, 0.576, 0.4462], ["O", 0.206, 0.1613, 0.6274], ["O", 0.9772, 0.7531, 0.5896], ["Hf", 0.754, 0.4017, 0.0677], ["Hf", 0.9092, 0.1419, 0.019], ["Hf", 0.4816, 0.389, 0.812], ["O", 0.4603, 0.3156, 0.6356], ["Ga", 0.7111, 0.5275, 0.8019], ["Hf", 0.1153, 0.6529, 0.6108], ["O", 0.9631, 0.719, 0.311], ["Hf", 0.6034, 0.3438, 0.2901], ["O", 0.1379, 0.2799, 0.4107], ["Hf", 0.8344, 0.7496, 0.6917], ["Hf", 0.7276, 0.0325, 0.2971], ["Hf", 0.0961, 0.6023, 0.3086], ["Hf", 0.8186, 0.4899, 0.4952], ["O", 0.0938, 0.5228, 0.7403], ["O", 0.6487, 0.8399, 0.3129], ["O", 0.6421, 0.9685, 0.9466], ["O", 0.4783, 0.0397, 0.527], ["Hf", 0.0444, 0.1192, 0.7147], ["Hf", 0.0007, 0.3777, 0.8463], ["O", 0.2418, 0.3332, 0.1469], ["O", 0.1994, 0.8653, 0.9654], ["O", 0.179, 0.7827, 0.239], ["O", 0.2846, 0.6445, 0.9158], ["O", 0.4188, 0.4149, 0.9867], ["Ga", 0.9272, 0.2933, 0.2943], ["O", 0.3461, 0.1958, 0.4611], ["O", 0.3799, 0.2435, 0.8247], ["O", 0.7343, 0.0224, 0.4877], ["O", 0.0118, 0.4428, 0.261], ["Hf", 0.5187, 0.5612, 0.043], ["Hf", 0.9118, 0.6363, 0.9614], ["O", 0.0124, 0.0945, 0.5295], ["O", 0.4725, 0.8205, 0.6334], ["O", 0.6705, 0.3941, 0.4662], ["O", 0.738, 0.8004, 0.545], ["O", 0.7947, 0.581, 0.6446], ["O", 0.5971, 0.7376, 0.0688], ["O", 0.391, 0.9321, 0.3124], ["Hf", 0.0277, 0.8963, 0.9155], ["O", 0.7835, 0.0832, 0.1359], ["O", 0.4473, 0.2559, 0.2449], ["O", 0.2288, 0.1051, 0.0233], ["O", 0.9858, 0.7725, 0.0576], ["O", 0.7573, 0.6813, 0.8587], ["O", 0.628, 0.2752, 0.1152], ["Hf", 0.3014, 0.3218, 0.3204], ["Hf", 0.4121, 0.6762, 0.7463], ["O", 0.093, 0.9664, 0.7693], ["O", 0.0482, 0.523, 0.9599], ["Hf", 0.1748, 0.0989, 0.4444], ["O", 0.6189, 0.1727, 0.358], ["O", 0.9088, 0.3298, 0.4732], ["O", 0.6363, 0.4436, 0.9347], ["O", 0.2427, 0.491, 0.3322], ["Ga", 0.2749, 0.8303, 0.373], ["Hf", 0.2552, 0.7242, 0.0719], ["O", 0.8653, 0.1475, 0.3435], ["Ga", 0.2158, 0.5117, 0.8565], ["O", 0.785, 0.3584, 0.2455], ["O", 0.8823, 0.9983, 0.9058], ["O", 0.0276, 0.2224, 0.1682], ["O", 0.7696, 0.5979, 0.3774], ["O", 0.7481, 0.1816, 0.9314], ["O", 0.3806, 0.8698, 0.0883], ["O", 0.4469, 0.1143, 0.9989], ["O", 0.18, 0.3611, 0.925], ["O", 0.0135, 0.1958, 0.8752], ["Hf", 0.7929, 0.7678, 0.3829], ["Hf", 0.3464, 0.9693, 0.9418], ["Hf", 0.4518, 0.0959, 0.3438], ["Hf", 0.849, 0.1542, 0.52], ["O", 0.0114, 0.5351, 0.4895], ["O", 0.4695, 0.5837, 0.5853], ["Ga", 0.5415, 0.4327, 0.5585], ["Hf", 0.6138, 0.9422, 0.6028], ["O", 0.5406, 0.6239, 0.8564], ["Ga", 0.3228, 0.8941, 0.6421], ["O", 0.8586, 0.1121, 0.6952], ["Hf", 0.0938, 0.3856, 0.5429], ["O", 0.1513, 0.5816, 0.1399], ["O", 0.3432, 0.0101, 0.755], ["O", 0.0183, 0.3095, 0.681], ["Ga", 0.1434, 0.0996, 0.1677], ["Hf", 0.0123, 0.8692, 0.2158], ["O", 0.4011, 0.6516, 0.1406], ["Hf", 0.6193, 0.1123, 0.0514], ["O", 0.8583, 0.4764, 0.8487], ["O", 0.2627, 0.1366, 0.2795], ["O", 0.0997, 0.9985, 0.306], ["O", 0.6004, 0.4877, 0.174], ["O", 0.9655, 0.756, 0.8253], ["O", 0.8157, 0.5645, 0.0819], ["O", 0.7156, 0.8767, 0.7515], ["Hf", 0.3262, 0.2557, 0.9989], ["O", 0.8627, 0.9119, 0.2951], ["O", 0.0233, 0.0019, 0.0828], ["O", 0.6231, 0.4336, 0.7076], ["Hf", 0.6164, 0.8027, 0.9052], ["Hf", 0.4957, 0.8119, 0.2162], ["Ga", 0.7454, 0.0539, 0.8144], ["O", 0.1957, 0.6916, 0.4471], ["O", 0.2439, 0.9351, 0.5033], ["O", 0.5667, 0.0166, 0.2013], ["Hf", 0.0875, 0.4102, 0.1036], ["O", 0.6123, 0.0767, 0.7144], ["O", 0.9223, 0.3381, 0.0225], ["O", 0.4452, 0.8281, 0.8629], ["O", 0.4519, 0.4271, 0.3984], ["Hf", 0.3886, 0.1572, 0.6456]]}, "structure_after_r2scan": {"lattice_angstrom": [[11.429, -0.187, 0.18], [-0.187, 11.318, -0.221], [0.18, -0.221, 11.266]], "sites_fractional": [["O", 0.4052, 0.7276, 0.3587], ["O", 0.2248, 0.5098, 0.5613], ["O", 0.3509, 0.4968, 0.765], ["O", 0.2506, 0.7475, 0.6872], ["Hf", 0.3519, 0.583, 0.4492], ["O", 0.2035, 0.1578, 0.6334], ["O", 0.9792, 0.7625, 0.5849], ["Hf", 0.7586, 0.3977, 0.0572], ["Hf", 0.9133, 0.1349, 0.0215], ["Hf", 0.4796, 0.3975, 0.8106], ["O", 0.4593, 0.3171, 0.6343], ["Ga", 0.7178, 0.5244, 0.7991], ["Hf", 0.1086, 0.6607, 0.6184], ["O", 0.9643, 0.7204, 0.3127], ["Hf", 0.6036, 0.3483, 0.287], ["O", 0.1442, 0.2845, 0.4247], ["Hf", 0.8367, 0.7529, 0.6883], ["Hf", 0.7276, 0.0315, 0.2989], ["Hf", 0.0963, 0.6033, 0.3139], ["Hf", 0.8175, 0.4925, 0.487], ["O", 0.0887, 0.5056, 0.7335], ["O", 0.6441, 0.8424, 0.3193], ["O", 0.645, 0.9674, 0.9485], ["O", 0.4823, 0.0452, 0.5301], ["Hf", 0.0438, 0.1056, 0.7135], ["Hf", 0.9978, 0.3666, 0.8458], ["O", 0.2419, 0.335, 0.1485], ["O", 0.2019, 0.8662, 0.9675], ["O", 0.18, 0.7834, 0.2407], ["O", 0.275, 0.6476, 0.9093], ["O", 0.4193, 0.4202, 0.989], ["Ga", 0.922, 0.2933, 0.2907], ["O", 0.345, 0.1947, 0.4626], ["O", 0.3817, 0.2451, 0.8254], ["O", 0.7327, 0.0292, 0.4877], ["O", 0.0126, 0.4407, 0.264], ["Hf", 0.5262, 0.5627, 0.0493], ["Hf", 0.9145, 0.6312, 0.9576], ["O", 0.0129, 0.0895, 0.5263], ["O", 0.4675, 0.8239, 0.63], ["O", 0.666, 0.3997, 0.462], ["O", 0.7444, 0.8036, 0.5427], ["O", 0.8011, 0.5813, 0.6434], ["O", 0.6011, 0.7414, 0.0714], ["O", 0.3861, 0.9387, 0.3118], ["Hf", 0.0341, 0.8896, 0.9132], ["O", 0.7823, 0.0902, 0.1389], ["O", 0.4474, 0.2555, 0.247], ["O", 0.2314, 0.1052, 0.022], ["O", 0.9902, 0.7671, 0.0536], ["O", 0.7612, 0.6796, 0.8602], ["O", 0.6266, 0.2801, 0.1089], ["Hf", 0.2997, 0.3255, 0.3215], ["Hf", 0.407, 0.6784, 0.7502], ["O", 0.0975, 0.9565, 0.7643], ["O", 0.0481, 0.5193, 0.956], ["Hf", 0.175, 0.0998, 0.4444], ["O", 0.62, 0.1754, 0.3515], ["O", 0.9062, 0.3338, 0.4749], ["O", 0.6369, 0.4483, 0.9336], ["O", 0.2449, 0.497, 0.3307], ["Ga", 0.2734, 0.8323, 0.3755], ["Hf", 0.2582, 0.7265, 0.0716], ["O", 0.8668, 0.1481, 0.3472], ["Ga", 0.2097, 0.5074, 0.8538], ["O", 0.7858, 0.3582, 0.2395], ["O", 0.8868, 0.9859, 0.9055], ["O", 0.0272, 0.2204, 0.1655], ["O", 0.7688, 0.5977, 0.3727], ["O", 0.7577, 0.1786, 0.9341], ["O", 0.3834, 0.8713, 0.0867], ["O", 0.4511, 0.1184, 0.0005], ["O", 0.1795, 0.3586, 0.9257], ["O", 0.0184, 0.188, 0.8742], ["Hf", 0.7893, 0.7681, 0.3761], ["Hf", 0.3503, 0.9705, 0.943], ["Hf", 0.4541, 0.1007, 0.3483], ["Hf", 0.8561, 0.156, 0.5266], ["O", 0.0096, 0.5402, 0.4913], ["O", 0.4679, 0.5882, 0.5871], ["Ga", 0.5355, 0.4382, 0.556], ["Hf", 0.6125, 0.943, 0.6031], ["O", 0.5341, 0.6238, 0.857], ["Ga", 0.3203, 0.8946, 0.6423], ["O", 0.861, 0.0915, 0.6951], ["Hf", 0.0847, 0.3937, 0.5526], ["O", 0.1516, 0.5802, 0.1402], ["O", 0.3441, 0.0117, 0.7586], ["O", 0.0013, 0.2949, 0.6767], ["Ga", 0.1414, 0.1002, 0.1672], ["Hf", 0.0139, 0.865, 0.2154], ["O", 0.3997, 0.6544, 0.1362], ["Hf", 0.6206, 0.1114, 0.0552], ["O", 0.8539, 0.4624, 0.8527], ["O", 0.257, 0.142, 0.2779], ["O", 0.0972, 0.9989, 0.3055], ["O", 0.5993, 0.4918, 0.1803], ["O", 0.977, 0.7417, 0.8155], ["O", 0.8163, 0.5631, 0.0812], ["O", 0.7104, 0.8682, 0.7514], ["Hf", 0.3312, 0.2566, 0.0011], ["O", 0.8589, 0.9093, 0.2826], ["O", 0.0239, 0.9986, 0.0816], ["O", 0.6216, 0.4396, 0.7027], ["Hf", 0.6172, 0.7988, 0.9043], ["Hf", 0.4955, 0.8193, 0.2168], ["Ga", 0.7491, 0.0457, 0.8178], ["O", 0.192, 0.6975, 0.4524], ["O", 0.2432, 0.9399, 0.5072], ["O", 0.5685, 0.0094, 0.1999], ["Hf", 0.0918, 0.4102, 0.1013], ["O", 0.6185, 0.0705, 0.7229], ["O", 0.9265, 0.3339, 0.0234], ["O", 0.4494, 0.8296, 0.8625], ["O", 0.447, 0.4319, 0.401], ["Hf", 0.3826, 0.1589, 0.647]]}, "run_times": ["r²SCAN and HSE06 on the channel's crystal in our DFT code (4 atoms): 11 s on 16 vCPUs (Intel Xeon).", "melt, quench and vibrations of the glass with PET-MAD, 6 runs (116 atoms): 2,748 to 3,529 s each on 4 vCPUs (AMD EPYC).", "r²SCAN relaxation of the glass in our DFT code, 6 runs (116 atoms): 183 to 1,103 s each on 16 vCPUs (AMD EPYC).", "levels of the glass in our DFT code, once with HSE06 and twice with dielectric-dependent PBE0, 6 runs (116 atoms): 951 to 1,694 s each on 16 vCPUs (AMD EPYC).", "melt and quench of the insulator on the channel with PET-MAD, 10 runs (293 atoms): 785 to 4,242 s each on 16 vCPUs (AMD EPYC, Intel Xeon).", "r²SCAN relaxation of the stack in our DFT code, 10 runs (383 atoms): 478 to 972 s each on 16 vCPUs (AMD EPYC)."]}